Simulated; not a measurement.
{"formula": "SrLaMgTaO6", "space_group": "Pc", "property": "point defect", "of": {"defect": "Ca on La's site"}, "method": {"name": "HSE06 supercell at one k-point, with the atoms held where r²SCAN left them after a search in PBEsol, and corrected for its size", "program": "VASP 6.6.1, with our DFT code for the band gap and the permittivities, and pydefect 0.10.1 for the correction", "known_error": "Only two deep acceptors' levels were checked, which were 0.06 and 0.13 eV deeper than measured; it binds localised holes less deeply than our study in r²SCAN, by up to 2 eV in the widest gaps."}, "notes": ["Charges from +1 to −1 were calculated, in a supercell of 80 atoms whose images lie 11.3 Å apart. There, at one mean-value k-point, away from Γ, VASP relaxed ten defect structures with PBEsol, and then, with r²SCAN, the best at each charge that the defect held. A relaxation stops, often at its first step in the second functional, once it is predicted to gain under 4 meV more in the first or 8 meV in the second, and that gain is counted. One that runs out of steps may have up to 50 meV left. The size correction (after Kumagai and Oba) uses a static permittivity of 23 to 25 by axis.", "This Ca has no valence electron left to give once the defect's charge is −1, so at +1 the further holes are on the host's atoms. Only the nearest neighbours are listed, so longer bonds may be left out.", "In such a compound of Ta, HSE06's gap may be too wide as well as too narrow, and the levels' depths err with it.", "The remaining notes are on the crystal's structure and ground state.", "In a wide-gap oxide of Ti, V, Nb, Ta, Mo or W, the gap in r²SCAN is typically 0 to 15% below the measured edge of absorption, by our tests."], "caution": "Some of these results are doubtful; see the notes after them.", "structure": {"cell": {"a": 5.629, "b": 5.666, "c": 9.751, "beta": 125.24}, "sites": [["Sr", "2a", 0, 0.2248, 0], ["La", "2a", 0.4856, 0.2854, 0.4982], ["Mg", "2a", 0.2448, 0.248, 0.7501], ["Ta", "2a", 0.7448, 0.247, 0.2497], ["O", "2a", 0.0004, 0.4804, 0.7882], ["O", "2a", 0.068, 0.0427, 0.2914], ["O", "2a", 0.4407, 0.4652, 0.2169], ["O", "2a", 0.5013, 0.0345, 0.7092], ["O", "2a", 0.5651, 0.2691, 0.0067], ["O", "2a", 0.9074, 0.2355, 0.4943]], "relaxed_in": "r²SCAN", "starting_structure": "a calculated one from the Materials Project"}, "values": {"host_band_gap_eV": 5.8, "stable_charges": [1, -1], "transition_levels": [{"charges": "+1/-1", "above_valence_band_eV": 0.83, "below_conduction_band_eV": 4.97}]}, "ground_state": {"method": "r²SCAN", "program": "our DFT code", "energy_above_hull_meV_per_atom": 0, "magnetic_order": "none"}, "notes_on_the_results": {"notes": ["VASP then ran HSE06 on three of the defect's structures and on the perfect cell, with the atoms held. Those are the states that were stable in r²SCAN or might become so, and the hybrid hasn't tested any other charge. The valence-band top is the perfect cell's highest level, moved by r²SCAN's step from its k-point to the true top, and the gap of 5.8 eV is HSE06's by our DFT code. These values leave out spin–orbit coupling, which narrows the ground state's gap by 0.04 eV.", "As the Fermi level rises through the gap, the defect's charge goes from +1 to −1. (+1/−1) lies 0.83 eV above the valence-band top and 4.97 eV below the conduction-band bottom. It takes more than one electron at once (negative U), and there the charge 0 lies 0.21 eV higher.", "Counting from the valence-band top, the study from r²SCAN's energies, in the same gap, has (+1/0) unsettled at 0.51 eV; (0/−1) at 0.97 eV. That study's energy at a charge of 0 isn't plain r²SCAN's, whose self-interaction tends to spread a carrier. The trapped hole's energy is taken from its orbital, as calculated in the same structure without that carrier.", "At a charge of −1, it has 8 O at 2.41 to 2.93 Å, where La had 8 O at 2.41 to 2.86 Å. At a charge of +1, it has 9 O at 2.30 to 3.04 Å, where La had 8 O at 2.41 to 2.86 Å, and lies 0.4 Å off the site, and one O atom has moved 1.1 Å off its site, and two O have formed a bond of 1.52 Å.", "At a charge of +1, HSE06 leaves a force of 0.7 eV/Å, net of any in the perfect cell, on an atom, so that state might gain up to some tenths of an eV by relaxing. With self-interaction taken out, the study in r²SCAN traps a hole 0.97 eV from the valence-band top, at a charge of 0. Methods can differ by half an eV or more on such a carrier, even on one structure.", "Much of the conduction-band bottom lies on La, whose 4f levels r²SCAN misplaces, so the defect's levels are less sure than usual."]}, "run_times": {"this_property": ["Our DFT code, r²SCAN single point (20 atoms, 36 k-points): 13 s on 4 vCPUs (Intel Xeon).", "Our DFT code, HSE06 single point with band energies (20 atoms, 24 k-points, bands at 2 k-points): 91 s on 16 vCPUs (AMD EPYC).", "Our DFT code, r²SCAN single point with band energies (20 atoms, 80 k-points, bands at 4 k-points): 25 s on 4 vCPUs (Intel Xeon).", "Our DFT code, r²SCAN DFPT Γ-point phonons, permittivity and Born charges with their ground state (20 atoms, 36 k-points, further k-points of its own for the field's response): 65 s on 16 vCPUs (AMD EPYC).", "pydefect, finite-size charge corrections, 26 runs: 2 to 4 s each on 4 vCPUs, summing to 65 s.", "Its runs, timed or not, include those on the perfect crystal, and the semilocal search for the defect's structures."]}}